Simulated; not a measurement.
{"formula": "BaMnAlF7", "space_group": "C2/c", "property": "refractive index and optical absorption", "method": {"name": "r²SCAN+U by independent particles, moved to HSE06's gap, without excitons, local fields, phonons or spin–orbit coupling", "program": "dft", "known_error": "We have no test on magnets, and in our tests on 54 other crystals with direct gaps over 1.2 eV, it missed the refractive index measured below the gap by 3% on average."}, "notes": ["In a magnet one shift for all transitions is crude, and those within an ion's own shell, which colour many such crystals, are missing.", "The onsets share the error of HSE06's gap. We have no test on such salts of divalent manganese, and in our tests on ten ionic halides without moments, to which it gave 4 to 6 eV, HSE06 was 1.1 to 2.6 eV narrower than the measured band gap.", "The remaining notes are on the crystal's structure and ground state.", "In our tests on five chlorides and bromides, the gap in r²SCAN with a U was up to 1.5 eV too narrow. We have tested no fluoride, whose gap may be several eV too narrow.", "r²SCAN+U can choose the wrong magnetic order, or give one to a crystal that really has none."], "caution": "Some of these results are doubtful; see the notes after them.", "values": {"refractive_index_at_long_wavelengths": 1.49, "electronic_permittivity": 2.23, "refractive_index_at_589_nm": 1.5, "birefringence_at_long_wavelengths": 0.004, "birefringence_at_589_nm": 0.004, "abbe_number": 97, "onset_of_direct_absorption_at_1_per_μm_eV": 6.4, "onset_above_band_gap_eV": 0.31, "onset_of_direct_absorption_at_10_per_μm_eV": 9.48, "direct_absorption_at_589_nm_per_μm": 0, "efficiency_of_an_ideal_solar_cell_0.5_μm_thick_by_direct_absorption_percent": 0.0}, "structure": {"cell": {"a": 13.701, "b": 5.21, "c": 14.49, "beta": 91.62}, "sites": [["Ba", "8f", 0.19, 0.462, 0.1211], ["Mn", "4a", 0, 0, 0], ["Mn", "4e", 0, 0.9524, 0.25], ["Al", "8f", 0.1193, 0.4926, 0.8751], ["F", "8f", 0.0023, 0.3987, 0.6571], ["F", "8f", 0.063, 0.0724, 0.1293], ["F", "8f", 0.0814, 0.3333, 0.4756], ["F", "8f", 0.1187, 0.2302, 0.302], ["F", "8f", 0.1274, 0.2058, 0.9507], ["F", "8f", 0.1619, 0.2906, 0.7814], ["F", "8f", 0.2435, 0.4475, 0.4116]], "relaxed_in": "r²SCAN+U (U = 1.7 eV on Mn)", "starting_structure": "a calculated one from the Materials Project"}, "ground_state": {"method": "r²SCAN+U", "program": "dft", "energy_above_hull_meV_per_atom": 0, "magnetic_order": "ferrimagnetic"}, "notes_on_the_results": {"notes": ["Every transition is moved up by 1.08 eV, which makes the least direct gap 6.15 eV, as in HSE06. The band gap in HSE06 is 6.09 eV, and without a phonon or the flip of a spin nothing is absorbed between the two.", "The transition across r²SCAN+U's least direct gap, at Γ, is forbidden or nearly so: its Kane energy 2|p|²/m is under 0.01 eV. The first transition at that point whose mean Kane energy is 1 eV or more lies 2.89 eV higher.", "Some polarisation reaches 1 per μm at 6.38 eV, but from 7.13 to 7.53 eV none does, and only at 7.98 eV do they all. The first polarisation lies at 15° from c and the last at 3° from a, 70° apart. In between, the strongest absorption falls back to 0.19 per μm, at 7.16 eV.", "A weaker band lies below the main absorption, and the onset at 1 per μm may be either's.", "The remaining notes are on the crystal's structure and ground state.", "Its opposed Mn moments are equal, as in an antiferromagnet, and it counts as ferrimagnetic only because no symmetry relates their sites."]}, "run_times": {"this_property": ["HSE06 single point with band energies (40 atoms, 12 k-points, bands at 5 k-points, spin-polarised): 1.9 min on 16 vCPUs (AMD EPYC).", "r²SCAN+U single point with independent-particle optics (40 atoms, 96 k-points, 308 bands, k·p interpolation between the k-points, spin-polarised): 2.9 min on 16 vCPUs (AMD EPYC).", "r²SCAN+U single point with independent-particle optics (40 atoms, 96 k-points, 1 k-point for the optics, 113 empty bands, spin-polarised): 2.1 min on 16 vCPUs (AMD EPYC).", "Together these used 1.8 vCPU-hours."]}}